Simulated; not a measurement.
{"formula": "Y3Ag4Si4", "space_group": "Immm", "property": "relaxed structure and formation energy", "method": {"name": "r²SCAN", "program": "dft", "known_error": "On alloys and other crystals with few anions or none in our tests, it missed measured formation enthalpies by 0.05 eV per atom and volumes by 1.5% on average. Its competing phases and elements may have used any of our builds. Put on one zero, their energies agreed within 0.13 meV per atom in nine of ten, but about one magnetic run in fifty ended in another state."}, "notes": ["A learned potential took the relaxation's first steps, and DFT finished it. No distortion of lower symmetry was looked for, except any that an order of spins or orbitals brings, so the crystal may be unstable against one.", "The hull is built from a list of measured and predicted phases of these elements, in the same method. Most of those were relaxed by a learned potential and then loosely by DFT, which in a few left the potential's cell as it was.", "In our tests the cohesive energies of 22 transition metals missed by 0.4 eV per atom on average, and a compound carries its elements' errors in proportion.", "The states at the Fermi level are averaged over about 0.1 eV.", "A label such as Y1 counts that element's sites, in the structure's order.", "The formation energy is relative to hcp Y (ferromagnetic in r²SCAN, unlike the real metal; the moments lower that metal by about 40 meV per Y atom), fcc Ag and diamond Si.", "Our list of phases has no other structure of this formula, so none was compared."], "structure": {"cell": {"a": 4.271, "b": 6.986, "c": 14.18}, "sites": [["Y", "2a", 0, 0, 0], ["Y", "4j", 0.5, 0, 0.3737], ["Ag", "8l", 0, 0.3026, 0.3312], ["Si", "4h", 0, 0.175, 0.5], ["Si", "4i", 0, 0, 0.2159]], "relaxed_in": "r²SCAN", "before_relaxation": {"source": "a calculated one, made by putting other elements into a structure from the Materials Project or the Crystallography Open Database and relaxing it with the learned potential PET-OMat", "space_group": "Immm", "cell": {"a": 4.291, "b": 7.032, "c": 14.165}, "sites": [["Y", "2a", 0, 0, 0], ["Y", "4j", 0.5, 0, 0.3749], ["Ag", "8l", 0, 0.3024, 0.3311], ["Si", "4h", 0, 0.1752, 0.5], ["Si", "4i", 0, 0, 0.2158]]}}, "values": {"formation_energy_eV_per_atom": -0.536, "energy_above_hull_meV_per_atom": 4, "cohesive_energy_eV_per_atom": 4.4, "band_gap_eV": 0.0, "states_at_fermi_level_per_eV_per_atom": 0.21, "unenhanced_sommerfeld_coefficient_mJ_per_K2_per_mol_of_atoms": 0.49, "density_g_per_cm3": 6.36, "volume_Å3_per_atom": 19.23, "magnetic_order": "none", "dimensions_of_bonding": 3, "is_polar": false, "nearest_neighbours_Å": {"Si–Si": 2.45, "Ag–Si": 2.55, "Y–Si": 3.04}, "neighbours": {"Y1": "6 Si (2 at 3.06 and 4 at 3.12 Å) and 8 Ag at 3.49 Å", "Y2": "6 Si (4 at 3.04 and 2 at 3.09 Å), 6 Ag (4 at 3.06 and 2 at 3.22 Å) and 1 Y at 3.58 Å", "Ag": "4 Si (1 at 2.55, 2 at 2.63 and 1 at 2.67 Å), 1 Ag at 2.76 Å and 5 Y (2 at 3.06, 1 at 3.22 and 2 at 3.49 Å) [2 more Ag at 3.22 Å]", "Si1": "1 Si at 2.45 Å, 2 Ag at 2.55 Å and 6 Y (4 at 3.04 and 2 at 3.12 Å)", "Si2": "6 Ag (4 at 2.63 and 2 at 2.67 Å) and 3 Y (1 at 3.06 and 2 at 3.09 Å)"}, "lowest_mixture_of_other_formulas": [{"formula": "YAgSi", "space_group": "P-62m", "share_of_atoms": 0.545, "formation_energy_eV_per_atom": -0.641, "structure_is_from": "the Materials Project"}, {"formula": "YAg2Si2", "space_group": "I4/mmm", "share_of_atoms": 0.455, "formation_energy_eV_per_atom": -0.419, "structure_is_by_analogy": true}], "energy_above_that_mixture_meV_per_atom": 4}, "notes_on_the_results": {"notes": ["The relaxed crystal is itself among the listed phases, one built by analogy with a form of Y₃Cu₄Si₄.", "No lower state came from starting with parallel spins."]}, "run_times": {"relaxation_and_ground_state": ["r²SCAN single point, 5 runs (11 atoms): from 12 s (160 k-points, light settings) to 21 s (432 k-points) on 4 vCPUs (AMD EPYC), summing to 84 s.", "r²SCAN relaxation, 2 runs (11 atoms): 9 s (192 k-points, 5 steps) and 12 s (432 k-points, 4 steps) on 16 vCPUs (AMD EPYC).", "r²SCAN single point with band energies (11 atoms, 240 k-points, bands at 171 k-points): 12 s on 16 vCPUs (AMD EPYC).", "Together these used 14 vCPU-minutes."]}}